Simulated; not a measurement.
{"formula": "Mn2P3O10", "space_group": "P2_1/m", "property": "effective masses", "method": {"name": "r²SCAN+U without spin–orbit coupling or phonons, as the bare bands' conductivity masses, averaged over each edge's carriers at 300 K", "program": "The DFT code and BoltzTraP2 26.3.1", "known_error": "Our tests don't cover masses that fail their checks, or that are from a gap under 0.1 eV."}, "notes": ["Carrier masses, by BoltzTraP2 on the DFT code's bands in r²SCAN+U without spin–orbit coupling, whose gap is 0.10 eV. They are averaged over the carriers in all of a band edge's valleys at 300 K, with one relaxation time. Below, k is in the reciprocal axes of the conventional cell. The figures in these notes are only a guide, and aren't given as values.", "These masses can depend strongly on the U, and with the same U two codes differed by a quarter in one of our tests. Real carriers in such a crystal may hop as small polarons, which are left out.", "The remaining notes are on the crystal's structure and ground state.", "In our tests on oxides, the gap in r²SCAN with a U missed measured ones by 0.5 eV on average, and was about as often too wide as too narrow.", "r²SCAN+U can choose the wrong magnetic order, or give one to a crystal that really has none."], "caution": "Some of these results are doubtful; see the notes after them.", "values": {"electron_mass_mₑ": null, "hole_mass_mₑ": null}, "structure": {"cell": {"a": 4.711, "b": 8.505, "c": 9.026, "beta": 100.19}, "sites": [["Mn", "4f", 0.053, 0.0606, 0.3254], ["P", "2e", 0.3366, 0.25, 0.822], ["P", "2e", 0.4897, 0.25, 0.1509], ["P", "2e", 0.5984, 0.25, 0.546], ["O", "2e", 0.2904, 0.25, 0.4553], ["O", "2e", 0.5415, 0.25, 0.9796], ["O", "2e", 0.5802, 0.25, 0.7198], ["O", "2e", 0.8112, 0.25, 0.2381], ["O", "4f", 0.1671, 0.1014, 0.7999], ["O", "4f", 0.2379, 0.6005, 0.4805], ["O", "4f", 0.343, 0.1, 0.1806]], "relaxed_in": "r²SCAN+U (U = 1.7 eV on Mn)", "starting_structure": "a calculated one from the Materials Project"}, "ground_state": {"method": "r²SCAN+U", "program": "dft", "energy_above_hull_meV_per_atom": 30, "magnetic_order": "ferromagnetic", "kind_of_order_is_decided_in_this_method": false}, "notes_on_the_results": {"notes": ["Electrons, whose edge lies at a point near k = (0, 0.47, 0.49): 0.52 mₑ along b, 5.88 at 7° from the normal to the bc plane and 15.6 at 7° from c, with a harmonic mean of 1.39. Their density-of-states mass, that of one band with both spins which would hold as many carriers as all their valleys do, is 2.56 mₑ. At the edge's own wavevector, the next band of its spin lies 0.03 eV higher. Among the states within 0.1 eV of the edge, that vertical distance falls to zero. The other spin's edge lies about 3.81 eV higher.", "Holes, whose edge lies at a point near k = (0.24, 0.47, −0.16): 0.70 mₑ along b, 17.1 at 2° from a and 38.7 at 2° from the normal to the ab plane, with a harmonic mean of 1.97. Their density-of-states mass, that of one band with both spins which would hold as many carriers as all their valleys do, is 6.60 mₑ. At the edge's own wavevector, the next band of its spin lies 0.02 eV lower. Among the states within 0.1 eV of the edge, that vertical distance falls to zero. The other spin's edge lies about 1.17 eV lower.", "With a gap under 0.1 eV the masses are unsure, since a slight error in the levels could close it, or change a light mass greatly.", "A check of the slopes at some points suggests that the interpolation makes the electrons about 11% too heavy.", "A check of the slopes at some points suggests that the interpolation makes the holes about 8% too heavy.", "The remaining notes are on the crystal's structure and ground state.", "The magnetic order is undecided, since the lowest states are too close to rank with confidence."]}, "run_times": {"this_property": ["r²SCAN+U single point with band energies, 7 runs (30 atoms, 120 k-points, spin-polarised): from 28 s (bands at 2 k-points) to 94 s (bands at 320 k-points) on 16 vCPUs (AMD EPYC), summing to 6.6 min.", "BoltzTraP2, band interpolation and Boltzmann transport (30 atoms, 6 bands, 753 irreducible k-points): 29 s on 4 vCPUs (Intel Xeon).", "Together these used 1.8 vCPU-hours."]}}